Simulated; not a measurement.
{"formula": "BiSb3O9", "space_group": "P2_1/m", "property": "point defect", "of": {"defect": "Gd on Bi's site"}, "method": {"name": "HSE06 supercell at one k-point, with the atoms held where r²SCAN left them after a search in PBEsol, and corrected for its size, with the 4f electrons of Gd held in the core, as many as Gd³⁺ has", "program": "VASP 6.6.1, with our DFT code for the band gap and the permittivities, and pydefect 0.10.1 for the correction", "known_error": "This sort of defect wasn't checked systematically, but donors' levels deeper than 0.1 eV were 0.3 eV from measured ones on average, and anion vacancies' 0.5 eV; any level at which the 4f shell of Gd gains or loses an electron is missing, and so is any charge that needs one."}, "notes": ["Charges from +2 to −2 were calculated, in a supercell of 104 atoms whose images lie 11.0 Å apart. There, at one mean-value k-point, away from Γ, VASP relaxed 16 defect structures with PBEsol, and then, with r²SCAN, the best at each charge that the defect held. A relaxation stops, often at its first step in the second functional, once it is predicted to gain under 4 meV more in the first or 8 meV in the second, and that gain is counted. One that runs out of steps may have up to 50 meV left. The size correction (after Kumagai and Oba) uses a static permittivity of 15 to 25 by axis.", "The 4f electrons of Gd are held in the core, so any band edge, level or trapping that they would bring is left out.", "An electron that might trap itself beside it wasn't sought. Only the nearest neighbours are listed, so longer bonds may be left out.", "In such a compound of Bi, HSE06's gap may be too wide as well as too narrow, and the levels' depths err with it."], "caution": "Some of these results are doubtful; see the notes after them.", "values": {"host_band_gap_eV": 3.68, "stable_charges": null, "transition_levels": [{"charges": "+1/0", "above_valence_band_eV": null, "below_conduction_band_eV": null}]}, "structure": {"cell": {"a": 5.456, "b": 7.516, "c": 8.077, "beta": 93.85}, "sites": [["Bi", "2e", 0.0461, 0.25, 0.4316], ["Sb", "2a", 0, 0, 0], ["Sb", "4f", 0.4704, 0.0052, 0.6993], ["O", "2e", 0.1052, 0.25, 0.9909], ["O", "2e", 0.3519, 0.25, 0.6628], ["O", "2e", 0.4204, 0.25, 0.3072], ["O", "4f", 0.1514, 0.5555, 0.7826], ["O", "4f", 0.272, 0.5352, 0.4717], ["O", "4f", 0.3161, 0.5615, 0.1155]], "relaxed_in": "r²SCAN", "starting_structure": "a calculated one from the Alexandria database"}, "ground_state": {"method": "r²SCAN", "program": "our DFT code", "energy_above_hull_meV_per_atom": 2, "magnetic_order": "none"}, "notes_on_the_results": {"notes": ["VASP then ran HSE06 on two of the defect's structures and on the perfect cell, with the atoms held. Those are the states that were stable in r²SCAN or might become so, and the hybrid hasn't tested any other charge. The valence-band top is the perfect cell's highest level, moved by r²SCAN's step from its k-point to the true top, and the gap of 3.7 eV is HSE06's by our DFT code. These values leave out spin–orbit coupling, which narrows the ground state's gap by 0.05 eV.", "The study in r²SCAN has these doubts. A hole traps itself beside it by 0.87 eV, and in the perfect crystal by 0.86 eV, so the defect hardly binds it, and the energy and levels at a charge of +1 aren't counted. The hybrid ran only on its structures, so a level beside a charge of +1 isn't settled here either.", "As the Fermi level rises through the gap, the defect's charge seems to go from +1 to 0. (+1/0) isn't settled, and came out 0.65 eV above the valence-band top and 3.03 eV below the conduction-band bottom. No negative state was found to be stable in the gap.", "Counting from the valence-band top, the study from r²SCAN's energies, in the same gap, has (+1/0) at 0.87 eV. That study's energy at a charge of +1 isn't plain r²SCAN's, whose self-interaction tends to spread a carrier. The trapped hole's energy is taken from its orbital, as calculated in the same structure without that carrier. Not all of that study's levels are settled.", "At a charge of 0, it has 8 O at 2.34 to 2.46 Å, where Bi had 8 O at 2.34 to 2.53 Å. At a charge of +1, with one unpaired electron and 81% of the atoms' spin on one O, it has 8 O at 2.36 to 2.47 Å, where Bi had 8 O at 2.34 to 2.53 Å.", "At a charge of +1, HSE06 leaves a force of 1.1 eV/Å, net of any in the perfect cell, on an atom, so that state might gain up to some tenths of an eV by relaxing. With self-interaction taken out, the study in r²SCAN traps a hole 0.87 eV from the valence-band top, at a charge of +1. Methods can differ by half an eV or more on such a carrier, even on one structure.", "The remaining notes are on the crystal's structure and ground state.", "Without spin–orbit coupling, a wide gap in r²SCAN of an oxide of Bi is typically within about 10% of the measured edge of absorption."]}, "run_times": {"this_property": ["Our DFT code, HSE06 single point with band energies (26 atoms, 36 k-points, bands at 3 k-points): 3.5 min on 16 vCPUs (AMD EPYC).", "Our DFT code, r²SCAN single point with band energies (26 atoms, 72 k-points, bands at 4 k-points): 11 s on 16 vCPUs (AMD EPYC).", "Our DFT code, r²SCAN DFPT Γ-point phonons, permittivity and Born charges with their ground state (26 atoms, 48 k-points, further k-points of its own for the field's response): 89 s on 16 vCPUs (AMD EPYC).", "pydefect, finite-size charge corrections, 21 runs: 2 to 6 s each on 4 vCPUs, summing to 68 s.", "Its runs, timed or not, include those on the perfect crystal, and the semilocal search for the defect's structures."]}}